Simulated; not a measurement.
{"formula": "MgNiPt2O6", "space_group": "Cmmm", "property": "electronic permittivity and Born charges", "method": {"name": "HSE06 perturbation theory, with the ions held, on the structure from r²SCAN+U (U = 2.4 eV on Ni)", "program": "dft", "known_error": "In our tests of HSE06 on 19 crystals without moments, the electronic permittivity was typically 2% from the measured one, and at worst 35% too low."}, "notes": ["The indices and the reflectance, at normal incidence, hold well below the gap and above the vibrations, and the polarisability is by Clausius and Mossotti's relation. A single permittivity is a mean over directions, and the single index and the reflectance follow from the mean electronic permittivity. The principal indices are listed lowest first, and the birefringence is their spread.", "Tensors have x along a and y in the plane of a and b, and a Born tensor is that of the atom at its site's listed position, with a row for each direction of the field. An element's sites are numbered in the structure's order.", "The structure's stability wasn't tested in HSE06.", "The values leave out spin–orbit coupling.", "The remaining notes are on the crystal's structure and ground state.", "In a compound of low-spin Fe, Co or Ni without moments, the gap in r²SCAN+U can be too wide as well as too narrow."], "structure": {"cell": {"a": 6.905, "b": 9.739, "c": 3.148}, "sites": [["Mg", "2a", 0, 0, 0], ["Ni", "2b", 0.5, 0, 0], ["Pt", "4f", 0.25, 0.25, 0.5], ["O", "4j", 0, 0.1436, 0.5], ["O", "8p", 0.1988, 0.3744, 0]], "relaxed_in": "r²SCAN+U (U = 2.4 eV on Ni)", "starting_structure": "a calculated one, made by putting other elements into a structure from the Materials Project or the Crystallography Open Database and relaxing it with the learned potential PET-OMat"}, "values": {"electronic_permittivity": 6.33, "refractive_index": 2.52, "principal_refractive_indices": [2.399, 2.507, 2.635], "birefringence": 0.236, "reflectance_below_the_gap": 0.186, "electronic_polarisability_Å3_per_formula_unit": 16.2, "electronic_permittivity_tensor": [[6.29, 0, 0], [0, 5.76, 0], [0, 0, 6.94]], "born_charges_e": [{"site": "Mg", "mean": 2.22, "tensor": [[1.81, 0, 0], [0, 2.92, 0], [0, 0, 1.94]]}, {"site": "Ni", "mean": 1.34, "tensor": [[2.16, 0, 0], [0, 2.58, 0], [0, 0, -0.71]]}, {"site": "Pt", "mean": 3.03, "tensor": [[2.68, 1.42, 0], [0.67, 1.64, 0], [0, 0, 4.78]]}, {"site": "O1", "mean": -1.66, "tensor": [[-2.92, 0, 0], [0, -1.23, 0], [0, 0, -0.83]]}, {"site": "O2", "mean": -1.58, "tensor": [[-0.87, 0.54, 0], [0.68, -1.58, 0], [0, 0, -2.28]]}]}, "ground_state": {"method": "r²SCAN+U", "program": "dft", "energy_above_hull_meV_per_atom": 16, "magnetic_order": "none"}, "run_times": {"this_property": ["HSE06 single point (10 atoms, 54 k-points): 10 s on 16 vCPUs (AMD EPYC).", "HSE06 DFPT permittivity and Born charges with their ground state (10 atoms, 54 k-points, further k-points of its own for the field's response): 39 s on 16 vCPUs (AMD EPYC).", "Together these used 13 vCPU-minutes."]}}